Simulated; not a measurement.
{"material": "Pnnm CuSe₂(010) on I4/mmm Hf₃Te₂(001)", "family": "joints between two conductors", "design": {"substrate": "Hf3Te2", "film": "CuSe2", "fit": 1}, "method": "One abrupt interface between two stoichiometric slabs in vacuum, at 0 K, with the film strained to the substrate. Each crystal was relaxed beforehand in r²SCAN+rVV10 in VASP. The learned potential PET-MAD ranked its faces and endings, and with D3 chose the arrangement, and but for a ferromagnet set the film's thinning and inner displacements and each slab's far face, which DFT holds as they are. r²SCAN+rVV10 in our DFT code (PAW, 480 eV, dipole correction) relaxed up to 6 Å on each side of the interface, and the same atoms of each slab alone, for up to three pairs of endings. The values are those of the pair with the highest work of separation less what its two cuts cost in the potential.", "check_against_measurements": {"summary": "The works were compared with published values for 30 pairs. The 6 pairs of solid elements, whose values rest on estimated surface energies, were 0.27 J/m² off (root mean square), but the 24 of a metal on a carbide, nitride or boride, mostly measured as liquid drops and then raised by 28% (the median by which the solid metals' calculated surface energies exceed their liquids' measured surface tensions), were 1.3 J/m² too high on average, and their differences hardly beat predicting none (1.15 against 1.26 J/m²). The work functions of 41 faces, nearly all of elements, were 0.31 eV off, and 0.11 eV too low on average. Works between other compounds, and the distance, are unchecked. About a fifth of the library was added after this comparison: most of its magnets, ordered alloys and semimetals, every crystal of over 24 atoms, and those with Pr, Nd or a noble gas.", "properties": {"work of separation": {"bar": "missed, with an error in a change of 1.18 J/m², against a bar of 0.45 and 1.44 for predicting no change", "least_change_taken_as_resolved": "1.45 J/m²"}, "contact potential": {"bar": "missed, with an error in a change of 0.41 eV, against a bar of 0.30 and 0.82 for predicting no change", "least_change_taken_as_resolved": "0.45 eV"}}}, "warnings": ["Nothing tests whether the two crystals would react, or whether this interface could be grown. Other faces, endings or oxygen contents can give very different values."], "substrate": {"formula": "Hf3Te2", "space_group": "I4/mmm", "lattice_lengths_A": [3.68, 3.68, 18.276], "face": "(001)", "cells_in_the_ending": 1, "outer_planes_before_relaxing": "Te, Hf at 1.3 Å", "bare_work_function_eV": 4.07}, "film": {"formula": "CuSe2", "space_group": "Pnnm", "lattice_lengths_A": [5.006, 6.195, 3.737], "face": "(010)", "cells_in_the_ending": 1, "outer_planes_before_relaxing": "Se, Cu at 0.7 Å, Se at 1.4 Å", "bare_work_function_eV": 5.14}, "fit": "3 cells of CuSe₂(010) on 4 of Hf₃Te₂(001), with [001] along [010], in 54.2 Å² and 76 atoms; the film is strained by −1.5% and −2.0% in the plane and +3.0% along its normal", "values": {"work_of_separation_J_per_m2": 0.39, "shortest_distance_across_A": 3.58, "contact_potential_eV": 1.07}, "standard_errors": {}, "definitions": {"work_of_separation_J_per_m2": "The energy to part the interface into two relaxed slabs, with the film still strained.", "shortest_distance_across_A": "The shortest distance between an atom of the substrate and one of the film.", "contact_potential_eV": "The film's work function less the substrate's, on the bare faces that join."}, "search": ["the learned potential PET-MAD, with D3's dispersion, relaxed 32 placings, and has a work of separation of 0.41 J/m² for this one", "Hf₃Te₂ ends, before relaxing and in one cell of its face, in Te, Hf at 1.3 Å", "CuSe₂ ends, before relaxing and in one cell of its face, in Se, Cu at 0.7 Å, Se at 1.4 Å"], "other_endings": [], "bonding": "shortest distance across 3.58 Å (Se–Te, the film's atom first); contacts within 1.17 times their covalent radii and 0.7 Å of both atoms' shortest: none", "structure": {"cell_A": [[3.68, 0.0, 0.0], [0.0, 14.72, 0.0], [0.0, 0.0, 43.2]], "symbols": "Te Hf Hf Hf Te Te Hf Hf Hf Te Te Hf Hf Hf Te Te Hf Hf Hf Te Te Hf Hf Hf Te Te Hf Hf Hf Te Te Hf Hf Hf Te Te Hf Hf Hf Te Se Cu Se Se Cu Se Se Cu Se Se Cu Se Se Cu Se Se Cu Se Se Cu Se Se Cu Se Se Cu Se Se Cu Se Se Cu Se Se Cu Se", "substrate_atoms": 40, "positions_from_the_learned_potential_A": [[1.84, 1.84, 7.07], [0.0, 14.72, 8.4], [1.84, 1.84, 10.08], [0.0, 0.0, 11.78], [1.84, 1.84, 13.1], [0.0, 0.0, 16.18], [1.84, 1.84, 17.49], [0.0, 14.71, 19.16], [1.84, 1.85, 20.84], [0.0, 3.65, 22.18], [1.84, 5.52, 7.07], [0.0, 3.68, 8.4], [1.84, 5.52, 10.08], [0.0, 3.68, 11.78], [1.84, 5.52, 13.1], [0.0, 3.68, 16.18], [1.84, 5.52, 17.49], [0.0, 3.71, 19.18], [1.84, 5.53, 20.91], [0.0, 7.35, 22.27], [1.84, 9.2, 7.07], [0.0, 7.36, 8.4], [1.84, 9.2, 10.08], [0.0, 7.36, 11.78], [1.84, 9.2, 13.1], [0.0, 7.36, 16.18], [1.84, 9.2, 17.49], [0.0, 7.38, 19.22], [1.84, 9.2, 20.97], [0.0, 11.08, 22.22], [1.84, 12.88, 7.07], [0.0, 11.04, 8.4], [1.84, 12.88, 10.08], [0.0, 11.04, 11.78], [1.84, 12.88, 13.1], [0.0, 11.04, 16.18], [1.84, 12.88, 17.49], [0.0, 11.0, 19.2], [1.84, 12.88, 20.86], [0.0, 0.01, 22.13], [0.0, 12.11, 36.13], [1.85, 13.46, 35.2], [0.0, 0.37, 34.79], [1.84, 12.59, 32.86], [0.0, 1.26, 32.19], [1.84, 14.46, 31.47], [0.0, 12.01, 29.71], [1.84, 13.52, 28.98], [3.68, 0.33, 28.31], [1.84, 12.61, 26.44], [0.0, 1.21, 25.99], [1.84, 14.55, 25.14], [0.0, 7.2, 36.13], [1.85, 8.56, 35.2], [0.0, 10.18, 34.79], [1.84, 7.68, 32.86], [0.0, 11.07, 32.19], [1.84, 9.56, 31.47], [0.0, 7.1, 29.7], [1.84, 8.62, 28.99], [3.68, 10.13, 28.31], [1.84, 7.74, 26.4], [0.0, 11.01, 25.97], [1.84, 9.65, 25.04], [0.0, 2.3, 36.13], [1.85, 3.65, 35.2], [0.0, 5.28, 34.79], [1.84, 2.78, 32.86], [0.0, 6.16, 32.19], [1.84, 4.65, 31.47], [0.0, 2.21, 29.7], [1.84, 3.71, 28.98], [0.0, 5.23, 28.3], [1.84, 2.82, 26.31], [3.68, 6.16, 25.98], [1.84, 4.83, 25.08]], "relaxed_positions_A": [[1.84, 1.84, 7.07], [0.0, 14.72, 8.4], [1.84, 1.84, 10.08], [0.0, 0.0, 11.78], [1.84, 1.84, 13.1], [0.0, 0.0, 16.18], [1.84, 1.84, 17.49], [0.0, 14.72, 19.17], [1.84, 1.84, 20.85], [0.0, 3.64, 22.2], [1.84, 5.52, 7.07], [0.0, 3.68, 8.4], [1.84, 5.52, 10.08], [0.0, 3.68, 11.78], [1.84, 5.52, 13.1], [0.0, 3.68, 16.18], [1.84, 5.52, 17.49], [-0.0, 3.69, 19.19], [1.84, 5.52, 20.93], [0.0, 7.35, 22.27], [1.84, 9.2, 7.07], [0.0, 7.36, 8.4], [1.84, 9.2, 10.08], [0.0, 7.36, 11.78], [1.84, 9.2, 13.1], [0.0, 7.36, 16.18], [1.84, 9.2, 17.49], [0.0, 7.36, 19.22], [1.84, 9.2, 20.96], [0.0, 11.08, 22.22], [1.84, 12.88, 7.07], [0.0, 11.04, 8.4], [1.84, 12.88, 10.08], [0.0, 11.04, 11.78], [1.84, 12.88, 13.1], [0.0, 11.04, 16.18], [1.84, 12.88, 17.49], [0.0, 11.03, 19.2], [1.84, 12.89, 20.86], [0.0, 0.01, 22.16], [0.0, 12.13, 36.27], [1.84, 13.49, 35.34], [0.0, 0.4, 34.93], [1.84, 12.62, 33.0], [0.0, 1.28, 32.33], [1.84, 14.49, 31.61], [0.0, 12.04, 29.75], [1.84, 13.53, 29.05], [3.68, 0.34, 28.4], [1.84, 12.57, 26.48], [0.0, 1.2, 26.04], [1.84, 14.55, 25.22], [0.0, 7.23, 36.27], [1.84, 8.58, 35.34], [0.0, 10.21, 34.93], [1.84, 7.71, 33.0], [0.0, 11.09, 32.33], [1.84, 9.58, 31.61], [0.0, 7.13, 29.75], [1.84, 8.62, 29.07], [3.68, 10.13, 28.4], [1.84, 7.72, 26.42], [0.0, 10.99, 26.04], [1.84, 9.65, 25.09], [0.0, 2.32, 36.27], [1.84, 3.68, 35.34], [0.0, 5.3, 34.93], [1.84, 2.8, 33.0], [0.0, 6.19, 32.33], [1.84, 4.68, 31.61], [0.0, 2.25, 29.74], [1.84, 3.74, 29.08], [0.0, 5.22, 28.38], [1.84, 2.79, 26.25], [3.68, 6.16, 26.05], [1.84, 4.87, 25.13]], "largest_force_eV_per_A": 0.041}, "run_times": ["structure search with the learned potential PET-MAD and D3 (76 atoms): 113 s on 16 vCPUs (AMD EPYC).", "r²SCAN+rVV10 relaxation of a slab in our DFT code, 3 runs (36 to 76 atoms): 42 to 247 s each on 16 vCPUs (AMD EPYC).", "r²SCAN+rVV10 single point of a slab in our DFT code, 3 runs (36 to 76 atoms): 39 to 229 s each on 16 vCPUs (AMD EPYC)."]}